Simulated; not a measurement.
{"formula": "Zr2Si2TeS", "space_group": "P4mm", "property": "relaxed structure and formation energy", "method": {"name": "r²SCAN", "program": "dft", "known_error": "On compounds other than oxides and halides in our tests, it missed measured formation enthalpies by 0.06 eV per atom and volumes by 1.6% on average. Its competing phases and elements may have used any of our builds. Put on one zero, their energies agreed within 0.13 meV per atom in nine of ten, but about one magnetic run in fifty ended in another state."}, "notes": ["A learned potential took the relaxation's first steps, and DFT finished it. No distortion of lower symmetry was looked for, except any that an order of spins or orbitals brings, so the crystal may be unstable against one.", "The values with spin–orbit coupling rest on a further run, with no atom moved. All the others leave it out.", "The hull is built from a list of measured and predicted phases of these elements, in the same method. Most of those were relaxed by a learned potential and then loosely by DFT, which in a few left the potential's cell as it was.", "In our tests the cohesive energies of 22 transition metals missed by 0.4 eV per atom on average, and a compound carries its elements' errors in proportion.", "The states at the Fermi level are averaged over about 0.1 eV.", "A label such as Zr1 counts that element's sites, in the structure's order.", "Our list of phases has no other structure of this formula, so none was compared."], "structure": {"cell": {"a": 3.589, "c": 9.279}, "sites": [["Zr", "1a", 0, 0, 0], ["Zr", "1b", 0.5, 0.5, 0.4658], ["Si", "2c", 0.5, 0, 0.236], ["Te", "1a", 0, 0, 0.6211], ["S", "1b", 0.5, 0.5, 0.907]], "relaxed_in": "r²SCAN", "before_relaxation": {"source": "a calculated one from the Open Quantum Materials Database", "space_group": "P4mm", "cell": {"a": 3.603, "c": 9.131}, "sites": [["Zr", "1a", 0, 0, 0], ["Zr", "1b", 0.5, 0.5, 0.4747], ["Si", "2c", 0.5, 0, 0.2404], ["Te", "1a", 0, 0, 0.6314], ["S", "1b", 0.5, 0.5, 0.9047]]}}, "values": {"formation_energy_eV_per_atom": -1.092, "energy_above_hull_meV_per_atom": 35, "cohesive_energy_eV_per_atom": 5.42, "band_gap_eV": 0.0, "states_at_fermi_level_per_eV_per_atom": 0.12, "unenhanced_sommerfeld_coefficient_mJ_per_K2_per_mol_of_atoms": 0.28, "density_g_per_cm3": 5.53, "volume_Å3_per_atom": 19.92, "magnetic_order": "none", "formation_energy_with_spin_orbit_eV_per_atom": -1.091, "band_gap_with_spin_orbit_eV": 0.0, "states_at_fermi_level_with_spin_orbit_per_eV_per_atom": 0.12, "dimensions_of_bonding": 3, "is_polar": true, "nearest_neighbours_Å": {"Si–Si": 2.54, "Zr–S": 2.68, "Zr–Si": 2.79, "Zr–Te": 2.92}, "neighbours": {"Zr1": "4 S at 2.68 Å, 4 Si at 2.83 Å, 1 Te at 3.52 Å and 4 Zr at 3.59 Å", "Zr2": "4 Si at 2.79 Å, 4 Te at 2.92 Å and 4 Zr at 3.59 Å", "Si": "4 Si at 2.54 Å and 4 Zr (2 at 2.79 and 2 at 2.83 Å)", "Te": "5 Zr (4 at 2.92 and 1 at 3.52 Å)", "S": "4 Zr at 2.68 Å"}, "lowest_mixture_of_other_formulas": [{"formula": "ZrSiS", "space_group": "P4/nmm", "share_of_atoms": 0.5, "formation_energy_eV_per_atom": -1.357, "structure_is_from": "the Materials Project"}, {"formula": "ZrSiTe", "space_group": "P4/nmm", "share_of_atoms": 0.5, "formation_energy_eV_per_atom": -0.897, "structure_is_from": "the Materials Project"}], "energy_above_that_mixture_meV_per_atom": 35}, "notes_on_the_results": {"notes": ["Through its 1 Te and 4 S, Zr1 shares edges with 4 Zr, and corners with 8 Zr (Zr–S/Te–Zr 120 to 142°). Through its 4 Te, Zr2 shares edges with 4 Zr, and corners with 8 Zr (Zr–Te–Zr 120 to 121°). That count leaves out Si.", "The formation energy is relative to ω-Zr (lower in r²SCAN than its usual form), diamond Si, trigonal Te and orthorhombic S₈.", "No lower state came from starting with parallel spins.", "It has no gap, as the valence and conduction bands overlap, by at least 0.56 eV.", "With spin–orbit coupling it has no gap, as the valence and conduction bands overlap by at least 0.51 eV. Without it there is none, as they overlap by at least 0.56 eV. The two overlaps come from different k-points, so a change in them needn't all be the coupling's."]}, "run_times": {"relaxation_and_ground_state": ["The learned potential PET-MAD, first guess at the structure, which DFT may not use (6 atoms): 14 s on 4 vCPUs (AMD EPYC).", "r²SCAN single point, 5 runs (6 atoms): from 6 s (256 k-points, light settings) to 12 s (256 k-points, spin-polarised, light settings) on 4 vCPUs (AMD EPYC), summing to 46 s.", "r²SCAN relaxation, 2 runs (6 atoms): 11 s (144 k-points, 6 steps) and 11 s (324 k-points, 5 steps) on 4 vCPUs (AMD EPYC).", "r²SCAN single point with band energies, 3 runs (6 atoms, 384 k-points): from 10 s (bands at 26 k-points) to 18 s (bands at 178 k-points) on 4 vCPUs (AMD EPYC), summing to 41 s.", "r²SCAN single point with band energies (6 atoms, 384 k-points, bands at 546 k-points): 14 s on 16 vCPUs (AMD EPYC).", "r²SCAN single point with density of states (6 atoms, 144 k-points, 1,152-point k-mesh for the density of states): 16 s on 4 vCPUs (AMD EPYC).", "r²SCAN+SOC single point with density of states (6 atoms, 144 k-points, 1,152-point k-mesh for the density of states): 17 s on 16 vCPUs (AMD EPYC).", "r²SCAN+SOC single point with band energies (6 atoms, 144 k-points, bands at 12 k-points): 14 s on 4 vCPUs (AMD EPYC).", "Together these used 18 vCPU-minutes."]}}